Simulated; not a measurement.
{"formula": "KDyS2", "space_group": "R-3m", "property": "point defect", "of": {"defect": "Dy on K's site"}, "method": {"name": "r²SCAN+rVV10 supercell at one k-point, searched from several starting structures in PBEsol, corrected for its size, and set against HSE06's band edges, with the 4f electrons of Dy held in the core, as many as Dy³⁺ has", "program": "VASP 6.6.1, with our DFT code for the band edges and the permittivity, and pydefect 0.10.1 for the correction", "known_error": "This sort of defect wasn't checked systematically, but donors' levels deeper than 0.1 eV were 0.4 eV from measured ones on average, and anion vacancies' 0.6 eV; any level at which the 4f shell of Dy gains or loses an electron is missing, and so is any charge that needs one; formation energies were 0.5 eV off for Schottky and Frenkel pairs, nearly all in halides, and a like calculation of neutral oxygen vacancies was 0.8 eV off."}, "notes": ["Charges from +2 to 0 were calculated, in a supercell of 48 atoms whose images lie 11.1 Å apart. There, at one mean-value k-point, away from Γ, VASP relaxed ten defect structures with PBEsol, and then, with r²SCAN+rVV10, the best at each charge that the defect held. A relaxation stops, often at its first step in the second functional, once it is predicted to gain under 4 meV more in the first or 8 meV in the second, and that gain is counted. One that runs out of steps may have up to 50 meV left. The size correction (after Kumagai and Oba) uses a static permittivity of 6.9 to 13.2 by axis.", "The remaining notes are on the crystal's structure and ground state.", "Dy is calculated as trivalent, with its 4f electrons held in the core, so their moment and levels are left out. Its PAW file is pslibrary's, regenerated with an added f projector that was set by agreement with VASP.", "The gap in r²SCAN+rVV10 is usually too narrow, but the 4f levels that are left out, above all Pr's and Tb's, can really lie inside a wide gap, and make the real one narrower still."], "caution": "Some of these results are doubtful; see the notes after them.", "values": {"host_band_gap_eV": 3.22, "stable_charges": [2, 1], "further_charges_may_be_stable": true, "transition_levels": [{"charges": "+2/+1", "above_valence_band_eV": null, "below_conduction_band_eV": null}], "formation_energy_with_fermi_level_at_valence_band_top_eV": {"+2": -4.18, "+1": null}, "formation_energy_with_fermi_level_in_mid_gap_eV": -0.96, "growth_for_these_energies": {"favours_the_defect": "most", "chemical_potentials_from_elements_at_0_K_eV": {"Dy": -0.5, "K": 0.0}, "in_equilibrium_with": ["solid DyS from the Materials Project"]}, "opposite_growth": {"chemical_potentials_from_elements_at_0_K_eV": {"Dy": -5.93, "K": -1.58}, "in_equilibrium_with": ["solid K₂S₂ from the Materials Project"], "adds_to_formation_energy_eV": 3.85}}, "structure": {"cell": {"a": 4.016, "c": 21.791}, "sites": [["K", "3a", 0, 0, 0], ["Dy", "3b", 0, 0, 0.5], ["S", "6c", 0, 0, 0.2347]], "relaxed_in": "r²SCAN+rVV10", "starting_structure": "a measured one from the Crystallography Open Database"}, "ground_state": {"method": "r²SCAN+rVV10", "program": "our DFT code", "energy_above_hull_meV_per_atom": 0, "magnetic_order_without_4f_moments": "none"}, "notes_on_the_results": {"notes": ["Aligned by the mean electrostatic potential, HSE06's valence-band top lies 0.36 eV below r²SCAN+rVV10's, and its conduction-band bottom 0.22 eV above r²SCAN+rVV10's, whose gap is 2.64 eV with the supercell's settings. The 4f electrons of Dy are held in the core, so any band edge, level or trapping that they would bring is left out. Unless it is said below, a deep level stays put while those edges move, so its depth changes by that edge's shift.", "The level (+2/+1) isn't settled: at a charge of +1, no state was found that holds its electron, but with a calculated band mass of 0.53 free-electron masses that would be bound too tightly for a hydrogen-like model. It isn't known whether the defect can turn negative.", "At a charge of +2, it has 6 S at 2.88 Å, where K had 6 S at 3.16 Å.", "These further numbers aren't settled. With a calculated band mass of 0.53 free-electron masses, a hydrogen-like model would bind the electron at a charge of +1 by roughly 0.25 eV, though it doesn't hold for so tight an orbit.", "Whether a charge more negative than +1 is stable isn't known, since that turns on an energy that this method can't give.", "These numbers aren't settled, and are only for information. With the Fermi level at the valence-band top, the formation energy came out at −1.21 eV or less at a charge of +1 and 1.94 eV or less at 0. A bound isn't a run's energy, but that of the next charge with a weakly bound carrier added.", "With the Fermi level less than 2.09 eV above the valence-band top its energy is below zero, so it would form until it had pushed the Fermi level back.", "Only the nearest neighbours are listed, so longer bonds may be left out. HSE06 often makes so wide a gap too narrow, by a few tenths of an eV or, in the widest, by over 2 eV, so levels may lie further from one edge or both than is given, and one just inside the true gap may be missed. The edges' error also passes into the formation energies of charged states, and of those with a shallow or localised carrier.", "The remaining notes are on the crystal's structure and ground state.", "Learned potentials relaxed some other structures of this formula and put them higher, and DFT didn't calculate them, so one may still be lower."]}, "run_times": {"this_property": ["Our DFT code, r²SCAN single point, 2 runs (4 atoms): 6 s (108 k-points) and 8 s (400 k-points) on 4 vCPUs (AMD EPYC).", "Our DFT code, r²SCAN single point with band energies, 3 runs (4 atoms): from 6 s (108 k-points, bands at 8 k-points) to 8 s (108 k-points, bands at 68 k-points) on 4 vCPUs (AMD EPYC), summing to 20 s.", "Our DFT code, HSE06 single point (4 atoms, 108 k-points): 11 s on 16 vCPUs (AMD EPYC).", "Our DFT code, r²SCAN DFPT Γ-point phonons, permittivity and Born charges with their ground state (4 atoms, 108 k-points, 256-point k-mesh for the field's response in a reduced basis, 400-point k-mesh for the sum of the electric susceptibility): 2.8 min on 4 vCPUs (AMD EPYC).", "pydefect, finite-size charge corrections, 7 runs: 2 s each on 4 vCPUs (AMD EPYC), summing to 14 s.", "Its runs, timed or not, include those on the perfect crystal, and any on an element, but not those behind its hull of competing phases."]}}